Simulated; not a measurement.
{"formula": "SrAuGe", "space_group": "Pmmm", "property": "optical response and colour of a metal", "method": {"name": "r²SCAN", "program": "dft", "known_error": "In our tests on 21 metals, its reflectance near 633 nm missed the measured one by 4 percentage points in the median, but by 19 to 28 in copper, TiN and AuAl₂, and in an earlier test by 38 in VN."}, "notes": ["The spectrum is that of independent particles, without local fields or spin–orbit coupling. The free electrons' damping isn't calculated, but taken as 0.1 eV. The transitions between bands are smeared by 0.1 eV, and their lifetimes, which would smooth peaks and dips, are left out.", "A reflectance is a flat surface's at normal incidence, and the colour is that of its mirror reflection in daylight. They and ε are means over polarisations. The film is free-standing and has that mean ε, and the sunlight is AM1.5G. The sphere is far smaller than the wavelength, and a value for a range is a mean over photon energy. The dip is the lowest clear local minimum from 390 to 750 nm, and its place is only rough.", "r²SCAN puts the filled d bands of Au too high, so any transitions from them begin too low, in a true metal by some tenths of an eV.", "The lowest plasmon is taken as the first energy at which ε₁ rises through zero with an ε₂ under 2, or under 5 if that zero is sharp. The strongest peak of energy loss can lie far higher. Over 8 eV ε₁ often grazes zero, so the plasmon can be many eV wide, and another zero could have counted. Its energy hasn't been tested against measurement."], "caution": "The crystal's structure or ground state is in some doubt; see the notes after the results.", "structure": {"cell": {"a": 4.374, "b": 4.452, "c": 7.778}, "sites": [["Sr", "1a", 0, 0, 0], ["Sr", "1g", 0, 0.5, 0.5], ["Au", "2s", 0.5, 0, 0.3222], ["Ge", "2t", 0.5, 0.5, 0.1583]], "relaxed_in": "r²SCAN", "starting_structure": "a calculated one from the Alexandria database"}, "values": {"unscreened_plasma_energy_of_free_electrons_eV": 4.19, "least_unscreened_plasma_energy_over_polarisations_eV": 3.31, "polarisation_of_plasmon_and_onset": "along c", "lowest_plasmon_eV": 11.86, "interband_onset_eV": null, "reflectance_percent": {"450 nm": 37, "550 nm": 51, "633 nm": 47, "650 nm": 47}, "permittivity_at_633_nm": {"ε1": -3.0, "ε2": 14}, "dip_in_reflectance": {"wavelength_nm": 420, "reflectance_percent": 32}, "interband_ε2": {"0.5 eV": 19, "0.75 eV": 13, "1 eV": 14, "1.25 eV": 19, "1.5 eV": 17, "2 eV": 14, "3 eV": 6.7, "5 eV": 6.6}, "plasmonic_quality_−ε1/ε2_at_633_nm": 0.21, "colour_CIELAB": {"L*": 76, "a*": -8, "b*": 12, "C*": 14}, "sunlight_absorbed_by_an_opaque_piece_percent": 49, "daylight_through_a_10_nm_film_percent": 39, "width_of_hyperbolic_range_eV": 0.34, "absorption_of_a_small_sphere_in_water_um2_per_um3": {"400 to 700 nm": 20, "700 to 1350 nm": 10}, "mean_interband_ε2_from_800_to_2500_nm": 16}, "ground_state": {"method": "r²SCAN", "program": "dft", "energy_above_hull_meV_per_atom": 30, "magnetic_order": "none"}, "notes_on_the_results": {"notes": ["The free electrons' plasma energy is 4.19 eV (3.3 along a, 4.5 along b and 4.6 along c). The plasmon is given for light polarised along c, where the crystal conducts best. That polarisation's ε₁ first rises through zero at 2.88 eV, but with an ε₂ of 5.5 that is too damped to count as a plasmon. The lowest zero that is sharp, or has little loss, is the plasmon at 11.86 eV. By axis, the lowest plasmons are: 1.39 eV along a, none under 8 eV (a zero at 0.93 eV is too damped) along b and none under 8 eV (a zero at 2.88 eV is too damped) along c.", "Up to 8 eV, the mean ε₂ of the transitions between bands has local peaks of 19 at 1.3 eV and 8.0 at 3.2 eV. For light polarised along c, the ε₂ of the transitions between bands is already over 1 at 0.3 eV, the lowest energy that is looked at, so no onset is given. A clear window, in which it stays under 1 just above the plasmon, is looked for only where the plasmon lies under 5 eV.", "At 633 nm, by axis, ε is 5.0 + 2.3i along a, −5.2 + 23i along b and −8.9 + 18i along c. Depending on the polarisation, it reflects 17% along a, 60% along b and 63% along c, a contrast of 46 points.", "Between 0.5 and 5 eV, a small sphere of it in water absorbs with its most prominent peak at 2.69 eV, where its cross-section for each volume is 37 μm² per μm³ and ε is −3.1 + 4.6i for the polarisation that absorbs most. By 5 eV that cross-section has risen further, to 66. The sphere's plasmon needs ε₁ near −3.5 and a small ε₂.", "From 2.25 eV to 2.59 eV the crystal is hyperbolic: ε₁ is negative for one polarisation and positive for another, and in both larger in size than ε₂. The loss matters least at 2.44 eV, where ε is 6.5 + 3.4i along a, −7.4 + 11i along b and −8.1 + 6.5i along c. Its lower end is set by the negative ε₁, and just beyond it ε is −11 + 11i along c. Its upper end is set by the negative ε₁, and just beyond it ε is −4.8 + 4.9i along c.", "The remaining notes are on the crystal's structure and ground state.", "The crystal lies 30 meV per atom above another structure of this formula, one from our own calculations in space group Imm2."]}, "run_times": {"this_property": ["r²SCAN single point with independent-particle optics (6 atoms, 392 k-points, 196-point k-mesh for the optics, 98 bands, k·p interpolation between the k-points): 73 s on 4 vCPUs (Intel Xeon)."]}}